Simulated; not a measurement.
{"formula": "K2PuBr4Cl2", "space_group": "C2/m", "property": "band gap", "method": {"name": "HSE06, without phonons or spin–orbit coupling", "program": "dft", "known_error": "We have no test on such magnets, and in our tests on four magnetic dioxides of actinides HSE06 missed the measured gap by 0.3 eV on average."}, "notes": ["The least direct gap is taken within one spin.", "Spin–orbit coupling, which is left out, splits a partly filled f shell, and may change this gap markedly.", "Coordinates of k are in the reciprocal axes of the conventional cell.", "The remaining notes are on the crystal's structure and ground state.", "A partly filled 5f shell has several states in r²SCAN, and a calculation can end in one that is up to 0.1 eV per atom above the lowest, with another gap and another ranking of the magnetic orders.", "r²SCAN puts the filled 5f levels of plutonium too high and the empty ones too low, so the real gap may be much wider than r²SCAN's, as it was by 1.5 to 2 eV in our tests of three dioxides.", "r²SCAN+rVV10 can choose the wrong magnetic order, or give one to a crystal that really has none."], "caution": "The crystal's structure or ground state is in some doubt; see the notes after the results.", "structure": {"cell": {"a": 12.781, "b": 7.463, "c": 7.708, "beta": 128.03}, "sites": [["K", "4i", 0.2474, 0, 0.759], ["Pu", "2a", 0, 0, 0], ["Br", "8j", 0.0436, 0.2548, 0.2962], ["Cl", "4i", 0.2471, 0, 0.1623]], "relaxed_in": "r²SCAN+rVV10", "starting_structure": "a calculated one from the Alexandria database"}, "values": {"band_gap_eV": 2.25, "gap_type": "indirect", "valence_top_at": "Γ", "conduction_bottom_at": "zone-boundary point k = (0, 0, 0.5)", "least_direct_gap_eV": 2.37, "least_direct_gap_at": "zone-boundary point k = (1, 0, 0)", "band_gap_with_spin_orbit_eV": null}, "ground_state": {"method": "r²SCAN+rVV10", "program": "dft", "energy_above_hull_meV_per_atom": 13, "band_gap_eV": 1.02, "band_gap_with_spin_orbit_eV": 1.08, "magnetic_order": "ferromagnetic", "kind_of_order_is_decided_in_this_method": false}, "notes_on_the_results": {"notes": ["Both edges belong to the majority spin.", "HSE06 with spin–orbit coupling isn't set up here for magnets. The change that the coupling makes in r²SCAN+rVV10 would leave a gap of 2.30 eV, but what it does to this partly filled shell there needn't hold in HSE06.", "The remaining notes are on the crystal's structure and ground state.", "The ground state's moments on plutonium are the spins alone, without the orbital moments that spin–orbit coupling brings. The real moments on plutonium, and their order, may be quite different, or they may vanish.", "The magnetic order is undecided, since the lowest states are too close to rank with confidence. The spins lie 7.3 Å or more apart and hardly couple, so they would be paramagnetic at all but the lowest temperatures.", "The gap depends on the order: in r²SCAN+rVV10 and on the same k-points, another state, with opposed spins and no net moment, has a gap that is 0.11 eV wider."]}, "run_times": {"this_property": ["HSE06 single point with band energies, 2 runs (9 atoms, 3×3×3 k-mesh, bands at 9 k-points, spin-polarised): 5.8 to 9.0 min each on 16 vCPUs (Intel Xeon).", "PBEsol+U single point, 2 runs (9 atoms, 2×2×2 k-mesh, spin-polarised): 7 s each on 4 vCPUs (AMD EPYC).", "PBEsol+U search for the lowest filling of the orbitals (9 atoms, 2×2×2 k-mesh, spin-polarised, light settings): 62 s on 4 vCPUs (AMD EPYC).", "Together these used 4.0 vCPU-hours."]}}